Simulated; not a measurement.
{"material": "monolayer WSe₂ on Hf(0001)", "family": "contacts to monolayer semiconductors", "design": {"channel": "WSe2", "contact": "Hf", "face": null}, "system": "monolayer WSe₂ on Hf(0001)", "channel": "WSe₂", "contact": "Hf", "contact_structure": "hcp", "contact_face": "(0001)", "method": "One unstrained sheet on a slab of the contact, relaxed in r²SCAN+rVV10 by our DFT code, with 0.1 eV of Gaussian smearing, from a structure that the learned potential PET-MAD had chosen and relaxed. The free sheet's HSE06 band edges, with spin–orbit shifts from r²SCAN in VASP, are placed by the electrostatic potential at the sheet's innermost atoms. The values are the cells' weighted mean.", "check_against_measurements": {"summary": "Against published spectra of 18 monolayers on clean conductors (such as those of Bruix et al.), hole barriers were 0.20 eV off (root mean square, and 0.64 at worst), and the change from one channel to another 0.13 eV off, while three monolayer transistors' electron barriers (Xing et al. and Liu et al.) were 0.16 to 0.63 eV under the calculated ones. The change from one contact to another is much less sure: in those spectra it was 0.23 eV off, no better than predicting no change (0.20), and in devices, mostly of thicker flakes that were calculated as one sheet, it was 0.34 eV off against 0.42, a gain that rests on one laboratory's series, with only 5 of 14 large calculated changes measured at half their size or more. One more measured contact gave no result, as its relaxation didn't settle. A later comparison, with one spectrum each of MoSSe, WSSe, PtTe₂, phosphorene, arsenene and PbI₂ (such as that of Sakano et al.), was worse: their hole barriers were 0.38 eV off (0.73 for phosphorene), and a change of channel 0.41 eV, against 0.73 for predicting none. Beyond those, only the dichalcogenides of Mo and W, PtSe₂, InSe and GaSe were compared. The other properties, the metallic compounds and most of the other contacts weren't.", "properties": {"electron barrier": {"bar": "missed, with an error of 0.23 eV in a change of contact in spectra, against 0.20 for predicting no change, though it met the bar in devices and, over all the spectra, for a change of channel", "least_change_taken_as_resolved": "0.45 eV"}, "hole barrier": {"bar": "missed, with an error of 0.23 eV in a change of contact in spectra, against 0.20 for predicting no change, though it met the bar in devices and, over all the spectra, for a change of channel", "least_change_taken_as_resolved": "0.45 eV"}}, "failed": {"a barrier's change between two contacts, against spectra": "an error in a change of 0.23 eV, against a bar of 0.40 and 0.20 for predicting no change, though it beat that against devices"}}, "limits": "This is an ideal, clean and static contact to an undoped sheet, unlike a metal that is evaporated straight onto one. The free sheet's edges are moved rigidly, which leaves out the contact's screening of the gap and the mixing of their states. Barriers read from transistors can be far lower. Only pure Fe, Co and Ni have spin, and no charge density wave is looked for, though a contact's free top layer can relax into one. The sheet can shift one thin slab's work function by up to about 0.3 eV.", "caution": "Some of these results are doubtful; see the notes after them.", "definitions": "The electron barrier is the sheet's conduction edge less the Fermi level, and the hole barrier the Fermi level less its valence edge. The spacing is between the two facing planes of atoms. The work of separation parts the two without letting either relax.", "free_sheet": {"structure": "2H", "lattice_A": [3.299, 3.299], "ionisation_energy_eV": 5.229, "electron_affinity_eV": 3.48}, "values": {"electron_barrier_eV": 0.737, "hole_barrier_eV": 1.012, "work_function_of_slab_underside_eV": 4.577, "vacuum_level_change_on_adding_sheet_eV": -0.369, "rigid_work_of_separation_J_per_m2": 1.321, "spacing_between_outer_planes_A": 2.516}, "cells": [{"contact_thickness": "4 planes", "contact_strains": [-0.005, -0.005], "area_A2": 113.09, "weight": 0.5, "values": {"electron_barrier_eV": 0.732, "hole_barrier_eV": 1.017, "work_function_of_slab_underside_eV": 4.568, "vacuum_level_change_on_adding_sheet_eV": -0.362, "rigid_work_of_separation_J_per_m2": 1.299, "spacing_between_outer_planes_A": 2.523}, "largest_force_eV_per_A": 0.037, "structure_from_learned_potential": {"cell_A": [[0.0, 11.427, 0.0], [-9.896, -5.714, 0.0], [0.0, 0.0, 27.483]], "symbols": ["W", "Se", "Se", "W", "Se", "Se", "W", "Se", "Se", "W", "Se", "Se", "W", "Se", "Se", "W", "Se", "Se", "W", "Se", "Se", "W", "Se", "Se", "W", "Se", "Se", "W", "Se", "Se", "W", "Se", "Se", "W", "Se", "Se", "Hf", "Hf", "Hf", "Hf", "Hf", "Hf", "Hf", "Hf", "Hf", "Hf", "Hf", "Hf", "Hf", "Hf", "Hf", "Hf", "Hf", "Hf", "Hf", "Hf", "Hf", "Hf", "Hf", "Hf", "Hf", "Hf", "Hf", "Hf", "Hf", "Hf", "Hf", "Hf", "Hf", "Hf", "Hf", "Hf", "Hf", "Hf", "Hf", "Hf", "Hf", "Hf", "Hf", "Hf", "Hf", "Hf", "Hf", "Hf", "Hf", "Hf", "Hf", "Hf"], "positions_A": [[-9.644, 4.684, 18.745], [-9.582, 6.591, 20.408], [-9.666, 6.6, 17.073], [-6.342, 4.71, 18.689], [-6.332, 6.587, 20.365], [-6.333, 6.588, 16.862], [-7.955, 7.534, 18.687], [-7.986, 9.43, 20.374], [-7.971, 9.499, 17.009], [-9.638, 10.426, 18.733], [-9.63, 12.301, 20.42], [-9.629, 12.303, 16.942], [-4.701, 7.513, 18.686], [-4.701, 9.398, 20.402], [-4.654, 9.468, 17.078], [-6.328, 10.41, 18.744], [-6.353, 12.3, 20.431], [-6.309, 12.32, 17.086], [-8.0, 13.229, 18.734], [-7.968, 15.158, 20.374], [-8.033, 15.139, 17.012], [-1.355, 7.532, 18.732], [-1.372, 9.423, 20.428], [-1.408, 9.454, 17.084], [-3.036, 10.408, 18.789], [-3.031, 12.301, 20.483], [-3.032, 12.303, 17.142], [-4.672, 13.253, 18.791], [-4.71, 15.197, 20.408], [-4.674, 15.122, 17.078], [-1.387, 13.245, 18.79], [-1.37, 15.177, 20.429], [-1.378, 15.133, 17.088], [-3.025, 16.102, 18.746], [-3.04, 18.026, 20.376], [-2.991, 17.978, 17.008], [-0.003, 0.017, 14.479], [-0.802, 3.079, 14.465], [-3.041, 0.872, 14.449], [-5.303, -1.328, 14.481], [-7.626, -3.539, 14.579], [-1.535, 6.17, 14.512], [-3.822, 3.929, 14.478], [-6.075, 1.71, 14.465], [-8.384, -0.469, 14.511], [-2.25, 9.257, 14.466], [-4.569, 7.052, 14.578], [-6.822, 4.821, 14.578], [-9.105, 2.634, 14.514], [-1.776, -0.44, 12.033], [-2.538, 2.637, 12.033], [-4.821, 0.44, 12.033], [-7.105, -1.758, 12.033], [-9.389, -3.956, 12.033], [-3.299, 5.714, 12.033], [-5.582, 3.516, 12.033], [-7.866, 1.318, 12.033], [-0.254, 4.835, 12.033], [-4.06, 8.79, 12.033], [-6.344, 6.593, 12.033], [-8.628, 4.395, 12.033], [-1.015, 7.911, 12.033], [0.0, 0.0, 9.428], [-0.761, 3.077, 9.428], [-3.045, 0.879, 9.428], [-5.329, -1.318, 9.428], [-7.612, -3.516, 9.428], [-1.522, 6.153, 9.428], [-3.806, 3.956, 9.428], [-6.09, 1.758, 9.428], [-8.374, -0.44, 9.428], [-2.284, 9.23, 9.428], [-4.568, 7.032, 9.428], [-6.851, 4.835, 9.428], [-9.135, 2.637, 9.428], [-1.776, -0.44, 7.0], [-2.538, 2.637, 7.0], [-4.821, 0.44, 7.0], [-7.105, -1.758, 7.0], [-9.389, -3.956, 7.0], [-3.299, 5.714, 7.0], [-5.582, 3.516, 7.0], [-7.866, 1.318, 7.0], [-0.254, 4.835, 7.0], [-4.06, 8.79, 7.0], [-6.344, 6.593, 7.0], [-8.628, 4.395, 7.0], [-1.015, 7.911, 7.0]]}, "structure_after_dft": {"cell_A": [[0.0, 11.427, 0.0], [-9.896, -5.714, 0.0], [0.0, 0.0, 27.483]], "symbols": ["W", "Se", "Se", "W", "Se", "Se", "W", "Se", "Se", "W", "Se", "Se", "W", "Se", "Se", "W", "Se", "Se", "W", "Se", "Se", "W", "Se", "Se", "W", "Se", "Se", "W", "Se", "Se", "W", "Se", "Se", "W", "Se", "Se", "Hf", "Hf", "Hf", "Hf", "Hf", "Hf", "Hf", "Hf", "Hf", "Hf", "Hf", "Hf", "Hf", "Hf", "Hf", "Hf", "Hf", "Hf", "Hf", "Hf", "Hf", "Hf", "Hf", "Hf", "Hf", "Hf", "Hf", "Hf", "Hf", "Hf", "Hf", "Hf", "Hf", "Hf", "Hf", "Hf", "Hf", "Hf", "Hf", "Hf", "Hf", "Hf", "Hf", "Hf", "Hf", "Hf", "Hf", "Hf", "Hf", "Hf", "Hf", "Hf"], "positions_A": [[-9.638, 4.698, 18.738], [-9.567, 6.605, 20.392], [-9.672, 6.626, 17.032], [-6.345, 4.699, 18.669], [-6.327, 6.596, 20.324], [-6.327, 6.593, 16.861], [-7.96, 7.559, 18.666], [-7.972, 9.442, 20.359], [-7.956, 9.514, 16.959], [-9.63, 10.408, 18.728], [-9.625, 12.308, 20.383], [-9.624, 12.31, 16.899], [-4.674, 7.525, 18.667], [-4.696, 9.396, 20.389], [-4.626, 9.475, 17.033], [-6.314, 10.414, 18.738], [-6.357, 12.303, 20.421], [-6.3, 12.325, 17.053], [-7.975, 13.252, 18.729], [-7.969, 15.172, 20.36], [-8.038, 15.15, 16.961], [-1.372, 7.549, 18.728], [-1.359, 9.427, 20.418], [-1.403, 9.465, 17.051], [-3.028, 10.413, 18.801], [-3.026, 12.308, 20.482], [-3.028, 12.31, 17.13], [-4.669, 13.257, 18.804], [-4.715, 15.21, 20.394], [-4.678, 15.11, 17.039], [-1.384, 13.255, 18.802], [-1.364, 15.193, 20.42], [-1.378, 15.137, 17.055], [-3.025, 16.104, 18.742], [-3.037, 18.026, 20.363], [-2.984, 17.974, 16.959], [0.005, 0.011, 14.456], [-0.837, 3.091, 14.443], [-3.043, 0.88, 14.42], [-5.32, -1.324, 14.458], [-7.642, -3.543, 14.565], [-1.556, 6.216, 14.477], [-3.814, 3.95, 14.455], [-6.062, 1.684, 14.443], [-8.412, -0.498, 14.477], [-2.231, 9.291, 14.444], [-4.576, 7.074, 14.562], [-6.81, 4.82, 14.558], [-9.064, 2.633, 14.478], [-1.776, -0.44, 12.064], [-2.538, 2.637, 12.064], [-4.821, 0.44, 12.064], [-7.105, -1.758, 12.064], [-9.389, -3.956, 12.064], [-3.299, 5.714, 12.064], [-5.582, 3.516, 12.064], [-7.866, 1.318, 12.064], [-0.254, 4.835, 12.064], [-4.06, 8.79, 12.064], [-6.344, 6.593, 12.064], [-8.628, 4.395, 12.064], [-1.015, 7.911, 12.064], [0.0, 0.0, 9.423], [-0.761, 3.077, 9.423], [-3.045, 0.879, 9.423], [-5.329, -1.318, 9.423], [-7.612, -3.516, 9.423], [-1.522, 6.153, 9.423], [-3.806, 3.956, 9.423], [-6.09, 1.758, 9.423], [-8.374, -0.44, 9.423], [-2.284, 9.23, 9.423], [-4.568, 7.032, 9.423], [-6.851, 4.835, 9.423], [-9.135, 2.637, 9.423], [-1.776, -0.44, 7.057], [-2.538, 2.637, 7.057], [-4.821, 0.44, 7.057], [-7.105, -1.758, 7.057], [-9.389, -3.956, 7.057], [-3.299, 5.714, 7.057], [-5.582, 3.516, 7.057], [-7.866, 1.318, 7.057], [-0.254, 4.835, 7.057], [-4.06, 8.79, 7.057], [-6.344, 6.593, 7.057], [-8.628, 4.395, 7.057], [-1.015, 7.911, 7.057]]}}, {"contact_thickness": "5 planes", "contact_strains": [-0.005, -0.005], "area_A2": 113.09, "weight": 0.5, "values": {"electron_barrier_eV": 0.742, "hole_barrier_eV": 1.007, "work_function_of_slab_underside_eV": 4.587, "vacuum_level_change_on_adding_sheet_eV": -0.375, "rigid_work_of_separation_J_per_m2": 1.343, "spacing_between_outer_planes_A": 2.51}, "largest_force_eV_per_A": 0.015, "structure_from_learned_potential": {"cell_A": [[0.0, 11.427, 0.0], [-9.896, -5.714, 0.0], [0.0, 0.0, 30.024]], "symbols": ["W", "Se", "Se", "W", "Se", "Se", "W", "Se", "Se", "W", "Se", "Se", "W", "Se", "Se", "W", "Se", "Se", "W", "Se", "Se", "W", "Se", "Se", "W", "Se", "Se", "W", "Se", "Se", "W", "Se", "Se", "W", "Se", "Se", "Hf", "Hf", "Hf", "Hf", "Hf", "Hf", "Hf", "Hf", "Hf", "Hf", "Hf", "Hf", "Hf", "Hf", "Hf", "Hf", "Hf", "Hf", "Hf", "Hf", "Hf", "Hf", "Hf", "Hf", "Hf", "Hf", "Hf", "Hf", "Hf", "Hf", "Hf", "Hf", "Hf", "Hf", "Hf", "Hf", "Hf", "Hf", "Hf", "Hf", "Hf", "Hf", "Hf", "Hf", "Hf", "Hf", "Hf", "Hf", "Hf", "Hf", "Hf", "Hf", "Hf", "Hf", "Hf", "Hf", "Hf", "Hf", "Hf", "Hf", "Hf", "Hf", "Hf", "Hf", "Hf"], "positions_A": [[-8.241, 6.644, 21.33], [-8.221, 8.578, 22.968], [-8.229, 8.533, 19.627], [-4.907, 6.646, 21.227], [-4.941, 8.545, 22.912], [-4.927, 8.613, 19.549], [-6.594, 9.544, 21.273], [-6.584, 11.416, 22.961], [-6.585, 11.417, 19.476], [-8.205, 12.358, 21.272], [-8.224, 14.25, 22.967], [-8.26, 14.282, 19.625], [-3.284, 9.525, 21.282], [-3.309, 11.414, 22.969], [-3.265, 11.434, 19.622], [-4.957, 12.341, 21.272], [-4.922, 14.272, 22.912], [-4.989, 14.254, 19.551], [-6.599, 15.225, 21.285], [-6.538, 17.133, 22.947], [-6.622, 17.141, 19.614], [0.01, 9.526, 21.328], [0.013, 11.416, 23.024], [0.013, 11.418, 19.679], [-1.626, 12.365, 21.329], [-1.666, 14.311, 22.944], [-1.63, 14.237, 19.618], [-3.298, 15.257, 21.227], [-3.287, 17.129, 22.908], [-3.29, 17.131, 19.396], [0.02, 15.216, 21.286], [0.004, 17.14, 22.914], [0.054, 17.092, 19.548], [-1.66, 18.052, 21.225], [-1.657, 19.94, 22.939], [-1.608, 20.01, 19.617], [0.005, -0.007, 16.991], [-0.776, 3.048, 17.022], [-3.029, 0.83, 17.007], [-5.339, -1.348, 17.056], [-7.653, -3.514, 17.008], [-1.522, 6.174, 17.123], [-3.775, 3.942, 17.122], [-6.059, 1.756, 17.058], [-8.385, -0.423, 17.056], [-2.256, 9.221, 17.026], [-4.581, 7.008, 17.121], [-6.853, 4.853, 17.023], [-9.099, 2.665, 17.01], [-1.776, -0.44, 14.563], [-2.538, 2.637, 14.563], [-4.821, 0.44, 14.563], [-7.105, -1.758, 14.563], [-9.389, -3.956, 14.563], [-3.299, 5.714, 14.563], [-5.582, 3.516, 14.563], [-7.866, 1.318, 14.563], [-0.254, 4.835, 14.563], [-4.06, 8.79, 14.563], [-6.344, 6.593, 14.563], [-8.628, 4.395, 14.563], [-1.015, 7.911, 14.563], [0.0, 0.0, 12.01], [-0.761, 3.077, 12.01], [-3.045, 0.879, 12.01], [-5.329, -1.318, 12.01], [-7.612, -3.516, 12.01], [-1.522, 6.153, 12.01], [-3.806, 3.956, 12.01], [-6.09, 1.758, 12.01], [-8.374, -0.44, 12.01], [-2.284, 9.23, 12.01], [-4.568, 7.032, 12.01], [-6.851, 4.835, 12.01], [-9.135, 2.637, 12.01], [-1.776, -0.44, 9.434], [-2.538, 2.637, 9.434], [-4.821, 0.44, 9.434], [-7.105, -1.758, 9.434], [-9.389, -3.956, 9.434], [-3.299, 5.714, 9.434], [-5.582, 3.516, 9.434], [-7.866, 1.318, 9.434], [-0.254, 4.835, 9.434], [-4.06, 8.79, 9.434], [-6.344, 6.593, 9.434], [-8.628, 4.395, 9.434], [-1.015, 7.911, 9.434], [0.0, 0.0, 7.0], [-0.761, 3.077, 7.0], [-3.045, 0.879, 7.0], [-5.329, -1.318, 7.0], [-7.612, -3.516, 7.0], [-1.522, 6.153, 7.0], [-3.806, 3.956, 7.0], [-6.09, 1.758, 7.0], [-8.374, -0.44, 7.0], [-2.284, 9.23, 7.0], [-4.568, 7.032, 7.0], [-6.851, 4.835, 7.0], [-9.135, 2.637, 7.0]]}, "structure_after_dft": {"cell_A": [[0.0, 11.427, 0.0], [-9.896, -5.714, 0.0], [0.0, 0.0, 30.024]], "symbols": ["W", "Se", "Se", "W", "Se", "Se", "W", "Se", "Se", "W", "Se", "Se", "W", "Se", "Se", "W", "Se", "Se", "W", "Se", "Se", "W", "Se", "Se", "W", "Se", "Se", "W", "Se", "Se", "W", "Se", "Se", "W", "Se", "Se", "Hf", "Hf", "Hf", "Hf", "Hf", "Hf", "Hf", "Hf", "Hf", "Hf", "Hf", "Hf", "Hf", "Hf", "Hf", "Hf", "Hf", "Hf", "Hf", "Hf", "Hf", "Hf", "Hf", "Hf", "Hf", "Hf", "Hf", "Hf", "Hf", "Hf", "Hf", "Hf", "Hf", "Hf", "Hf", "Hf", "Hf", "Hf", "Hf", "Hf", "Hf", "Hf", "Hf", "Hf", "Hf", "Hf", "Hf", "Hf", "Hf", "Hf", "Hf", "Hf", "Hf", "Hf", "Hf", "Hf", "Hf", "Hf", "Hf", "Hf", "Hf", "Hf", "Hf", "Hf", "Hf"], "positions_A": [[-8.236, 6.658, 21.325], [-8.22, 8.592, 22.946], [-8.231, 8.539, 19.579], [-4.92, 6.685, 21.191], [-4.927, 8.558, 22.891], [-4.915, 8.634, 19.478], [-6.586, 9.512, 21.256], [-6.582, 11.423, 22.902], [-6.581, 11.423, 19.434], [-8.233, 12.381, 21.255], [-8.213, 14.258, 22.944], [-8.254, 14.292, 19.574], [-3.272, 9.523, 21.261], [-3.31, 11.416, 22.944], [-3.258, 11.439, 19.578], [-4.926, 12.375, 21.256], [-4.927, 14.288, 22.893], [-4.998, 14.261, 19.48], [-6.592, 15.237, 21.263], [-6.524, 17.149, 22.914], [-6.626, 17.169, 19.555], [0.014, 9.524, 21.323], [0.016, 11.421, 23.0], [0.016, 11.424, 19.655], [-1.627, 12.374, 21.326], [-1.673, 14.323, 22.918], [-1.639, 14.226, 19.558], [-3.308, 15.231, 21.193], [-3.283, 17.137, 22.84], [-3.285, 17.134, 19.392], [0.017, 15.22, 21.265], [0.006, 17.138, 22.891], [0.064, 17.087, 19.48], [-1.622, 18.067, 21.19], [-1.651, 19.937, 22.914], [-1.583, 20.014, 19.552], [0.001, 0.0, 16.946], [-0.763, 3.073, 16.993], [-3.013, 0.811, 16.98], [-5.368, -1.378, 17.019], [-7.686, -3.51, 16.98], [-1.533, 6.203, 17.098], [-3.757, 3.939, 17.092], [-6.019, 1.754, 17.019], [-8.408, -0.377, 17.018], [-2.28, 9.228, 16.996], [-4.604, 6.999, 17.097], [-6.849, 4.839, 16.994], [-9.091, 2.699, 16.982], [-1.776, -0.44, 14.576], [-2.538, 2.637, 14.576], [-4.821, 0.44, 14.576], [-7.105, -1.758, 14.576], [-9.389, -3.956, 14.576], [-3.299, 5.714, 14.576], [-5.582, 3.516, 14.576], [-7.866, 1.318, 14.576], [-0.254, 4.835, 14.576], [-4.06, 8.79, 14.576], [-6.344, 6.593, 14.576], [-8.628, 4.395, 14.576], [-1.015, 7.911, 14.576], [0.0, 0.0, 12.038], [-0.761, 3.077, 12.038], [-3.045, 0.879, 12.038], [-5.329, -1.318, 12.038], [-7.612, -3.516, 12.038], [-1.522, 6.153, 12.038], [-3.806, 3.956, 12.038], [-6.09, 1.758, 12.038], [-8.374, -0.44, 12.038], [-2.284, 9.23, 12.038], [-4.568, 7.032, 12.038], [-6.851, 4.835, 12.038], [-9.135, 2.637, 12.038], [-1.776, -0.44, 9.452], [-2.538, 2.637, 9.452], [-4.821, 0.44, 9.452], [-7.105, -1.758, 9.452], [-9.389, -3.956, 9.452], [-3.299, 5.714, 9.452], [-5.582, 3.516, 9.452], [-7.866, 1.318, 9.452], [-0.254, 4.835, 9.452], [-4.06, 8.79, 9.452], [-6.344, 6.593, 9.452], [-8.628, 4.395, 9.452], [-1.015, 7.911, 9.452], [0.0, 0.0, 7.082], [-0.761, 3.077, 7.082], [-3.045, 0.879, 7.082], [-5.329, -1.318, 7.082], [-7.612, -3.516, 7.082], [-1.522, 6.153, 7.082], [-3.806, 3.956, 7.082], [-6.09, 1.758, 7.082], [-8.374, -0.44, 7.082], [-2.284, 9.23, 7.082], [-4.568, 7.032, 7.082], [-6.851, 4.835, 7.082], [-9.135, 2.637, 7.082]]}}], "notes_on_the_results": {"notes": ["the sheet is chemically bound, by over 1 J/m², so mixed states may lie in its gap, and the barriers only say where the free sheet's edges would lie"]}, "run_times": ["starting structure from the learned potential PET-MAD, 2 runs (88 to 101 atoms): 44 to 54 s each on 16 vCPUs (AMD EPYC, Intel Xeon).", "r²SCAN+rVV10 relaxation in our DFT code (88 atoms): 1,212 s on 16 vCPUs (AMD EPYC).", "r²SCAN+rVV10 single point in our DFT code, 2 runs (88 to 101 atoms): 347 to 450 s each on 60 vCPUs (AMD EPYC).", "r²SCAN+rVV10 single points on the whole and its two parts in our DFT code (88 atoms): 541 s on 16 vCPUs (AMD EPYC).", "r²SCAN+rVV10 relaxation in our DFT code (101 atoms): 625 s on 60 vCPUs (AMD EPYC).", "r²SCAN+rVV10 single points on the whole and its two parts in our DFT code (101 atoms): 276 s on 60 vCPUs (AMD EPYC)."]}